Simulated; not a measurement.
{"formula": "La2PuS3", "space_group": "P-3m1", "property": "band gap", "method": {"name": "HSE06, without phonons or spin–orbit coupling", "program": "dft", "known_error": "In our tests HSE06 left no gap in two magnets that are measured to have one of about 1 eV or more."}, "notes": ["The calculation keeps the crystal's symmetry, so it could miss a gap that needs orbitals or charges to order, or atoms to pair.", "The remaining notes are on the crystal's structure and ground state.", "A partly filled 5f shell has several states in r²SCAN, and a calculation can end in one that is up to 0.1 eV per atom above the lowest, with another gap and another ranking of the magnetic orders. In our tests, r²SCAN's volumes for metals with moments on plutonium ran from 6% too small to 10% too large.", "The ground state's moments on plutonium are the spins alone, without the orbital moments that spin–orbit coupling brings. The real moments on plutonium, and their order, may be quite different, and in many such metals they vanish.", "DFT can miss strong correlation in the 5f bands of plutonium, so the real states at the Fermi level may be quite different.", "r²SCAN can give a metal moments that are too large, or that the real one lacks, and can choose the wrong order."], "caution": "Some of these results are doubtful; see the notes after them.", "structure": {"cell": {"a": 4.113, "c": 10.079}, "sites": [["La", "2d", "1/3", "2/3", 0.3276], ["Pu", "1a", 0, 0, 0], ["S", "1b", 0, 0, 0.5], ["S", "2d", "1/3", "2/3", 0.8436]], "relaxed_in": "r²SCAN", "starting_structure": "a guess, made by putting other elements into another crystal's structure, and relaxing or resizing it with learned potentials"}, "values": {"band_gap_eV": 0.0}, "ground_state": {"method": "r²SCAN", "program": "dft", "energy_above_hull_meV_per_atom": 9, "band_gap_eV": 0.0, "band_gap_with_spin_orbit_eV": 0.0, "magnetic_order": "ferromagnetic", "kind_of_order_is_decided_in_this_method": false}, "notes_on_the_results": {"notes": ["Neither spin has a gap at the Fermi level in HSE06.", "HSE06's state is the lower of two that were found with the d or f orbitals filled differently, by 16 meV per atom.", "The remaining notes are on the crystal's structure and ground state.", "The magnetic order is undecided, since the lowest states are too close to rank with confidence."]}, "run_times": {"this_property": ["HSE06 single point with band energies, 2 runs (6 atoms, 144 k-points, bands at 10 k-points, spin-polarised): 5.3 to 8.8 min each on 16 vCPUs (Intel Xeon).", "PBEsol+U single point, 3 runs (6 atoms, 36 k-points, spin-polarised): 7 to 13 s each on 4 vCPUs (Intel Xeon), summing to 27 s.", "PBEsol+U search for the lowest filling of the orbitals (6 atoms, 36 k-points, spin-polarised, light settings): 14 s on 4 vCPUs (Intel Xeon).", "Together these used 3.8 vCPU-hours."]}}